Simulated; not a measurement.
{"formula": "Mn5O8", "space_group": "C2/m", "property": "electric field gradients and quadrupole couplings", "method": {"name": "r²SCAN+U (U = 1.7 eV on Mn)", "program": "dft", "known_error": "In our tests on 74 crystals, none a known magnet or with a U, 83 quadrupole couplings lay typically 10% from the measured ones, but small ones can be far off, and in four salts with nearly degenerate d orbitals Fe's Mössbauer splittings were mostly 1.6 to 3 times too large."}, "notes": ["The gradients are for atoms at rest. Vzz is the tensor's principal value of largest size. A coupling is the size of eQVzz/h, for the isotope's tabulated quadrupole moment Q (Stone, IAEA, INDC(NDS)-0833, 2021). A site's number counts its element's sites in the structure's order.", "The gradients are those of the magnetic state, whose order, uneven filling of the orbitals or slight distortion can give a site a gradient or an asymmetry that the structure's symmetry forbids. Where it makes a site's atoms differ, the largest is given. An NQR line leaves out the hyperfine field of that order, which would split it.", "The remaining notes are on the crystal's structure and ground state.", "In our tests on oxides, the gap in r²SCAN with a U missed measured ones by 0.5 eV on average, and was about as often too wide as too narrow.", "r²SCAN+U can choose the wrong magnetic order, or give one to a crystal that really has none."], "values": {"sites": {"Mn1": {"Vzz_1e21_V_per_m2": 2.62, "asymmetry": 0.77, "Vzz_axis": "at 82° to its shortest bond (to O)", "isotope": "55Mn", "quadrupole_coupling_size_MHz": 20.9, "highest_NQR_line_MHz": 5.74}, "Mn2": {"Vzz_1e21_V_per_m2": 2.61, "asymmetry": 0.63, "Vzz_axis": "at 48° to its shortest bond (to O)", "isotope": "55Mn", "quadrupole_coupling_size_MHz": 20.8, "highest_NQR_line_MHz": 5.85}, "Mn3": {"Vzz_1e21_V_per_m2": -2.44, "asymmetry": 0.44, "Vzz_axis": "along a", "isotope": "55Mn", "quadrupole_coupling_size_MHz": 19.4, "highest_NQR_line_MHz": 5.63}, "O1": {"Vzz_1e21_V_per_m2": -3.19, "asymmetry": 0.2, "isotope": "17O", "quadrupole_coupling_size_MHz": 1.97, "highest_NQR_line_MHz": 0.587}, "O2": {"Vzz_1e21_V_per_m2": -8.87, "asymmetry": 0.13, "isotope": "17O", "quadrupole_coupling_size_MHz": 5.49, "highest_NQR_line_MHz": 1.64}, "O3": {"Vzz_1e21_V_per_m2": -6.36, "asymmetry": 0.2, "isotope": "17O", "quadrupole_coupling_size_MHz": 3.94, "highest_NQR_line_MHz": 1.17}}}, "structure": {"cell": {"a": 10.357, "b": 5.731, "c": 4.876, "beta": 109.27}, "sites": [["Mn", "2a", 0, 0, 0], ["Mn", "4h", 0, 0.2595, 0.5], ["Mn", "4i", 0.2809, 0, 0.8439], ["O", "4i", 0.1026, 0, 0.4072], ["O", "4i", 0.3944, 0, 0.5644], ["O", "8j", 0.1097, 0.2252, 0.8941]], "relaxed_in": "r²SCAN+U (U = 1.7 eV on Mn)", "starting_structure": "a measured one from the Crystallography Open Database"}, "ground_state": {"method": "r²SCAN+U", "program": "dft", "energy_above_hull_meV_per_atom": 0, "magnetic_order": "antiferromagnetic", "kind_of_order_is_decided_in_this_method": false}, "notes_on_the_results": {"notes": ["By Löwdin's projections, Mn1's d orbitals hold 4.98 electrons, and dxy + dx²−y² − (dxz + dyz)/2 − dz² is +0.03, with z along the axis of Vzz; Mn2's d orbitals hold 5.00 electrons, and dxy + dx²−y² − (dxz + dyz)/2 − dz² is +0.03, with z along the axis of Vzz; Mn3's d orbitals hold 5.19 electrons, and dxy + dx²−y² − (dxz + dyz)/2 − dz² is −0.02, with z along the axis of Vzz. These counts move charge from anions to cations, so they compare only between sites with like neighbours, and to about 0.03 electron. A positive imbalance makes Vzz more positive, but uneven p orbitals, which aren't counted, often outweigh it."]}, "run_times": {"this_property": ["r²SCAN+U single point with electric field gradients (26 atoms, 160 k-points, spin-polarised): 57 s on 16 vCPUs (Intel Xeon).", "r²SCAN+U single point (26 atoms, 160 k-points, spin-polarised): 46 s on 16 vCPUs (AMD EPYC).", "Together these used 27 vCPU-minutes."]}}